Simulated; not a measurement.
{"title": "Electromigration barriers: the Cu adatom on CuAl2(110)", "crystal": {"formula": "CuAl2", "structure": "θ phase", "space group": "I4/mcm (140)", "r²SCAN conventional cell's edges in Å, and its angles": [6.002, 6.002, 4.799, 90.0, 90.0, 90.0]}, "face": "A bare cut whose top atoms have shifted to the lowest form that was found within its own cell, 0.03 J/m² under the relaxed ideal cut in r²SCAN. The learned potentials PET-MAD and PET-OMat proposed such forms, and DFT relaxed their lowest few. In it the top layers of Al, Cu and Al are in effect turned by 60°, so that their rows of Cu run along [1-11], and not [001]. There was no search for a wider reconstruction or for segregation. It has Al outermost. The face was chosen before that search, among relaxed ideal cuts. Of this plane's 4 cuts this was the lowest in r²SCAN, at the exact composition. Of the 5 densest lattice planes that were compared, this had the lowest r²SCAN surface energy, as the mean of a cut's two sides. Those cuts are all between whole layers. A face with only part of its top layer wasn't among them, and can be lower.", "method": "Plane-wave PAW DFT, in a periodic slab of 98 atoms, 8.4 Å thick, with its lowest layers held, about 15 Å of vacuum and a dipole correction, at the perfect crystal's lattice at 0 K, with no spin–orbit coupling or zero-point energy. The learned potential PET-MAD proposed the starting structures, and gives none of the values. Structures and vibrations are r²SCAN's, without spin, with 0.25 eV of Gaussian smearing and k-points about 0.25 Å⁻¹ apart. Energies are single points on an interpolated mesh that is twice as fine, extrapolated from 0.15 eV of smearing to none, each with a search for lower electronic and magnetic states at 0.25 Å⁻¹. PBEsol and RPBE take those structures, scaled to their own volumes of the crystal. The smooth cutoff's middle is 450 eV in r²SCAN and 360 eV in the others. The vibrations of form 2, the saddle of hop 3, the saddle of hop 4 and the saddle of hop 8 were run separately, in 25 minutes on an H100, and aren't among its listed runs.", "lab_check": "This method missed its lab check. The main method differed from 11 measured barriers of a metal's own adatom, on faces of Al, Cu, Ir, Rh and W, by 22% on average (9 too high), and gave no value for 1 more. Our limit for passing is 20%. Vacancies, formation energies and compounds' faces are unchecked.", "our_tests": "In r²SCAN, on pure metals, larger slabs moved 47 defects' easiest barriers on average by 5% of their mean size (0.29 eV at most, and 8 by over 10%), their formation energies by 10% (0.22 eV, and 22), and 39 activation energies by 4% (0.28 eV, and 7). Denser k-points moved barriers and activation energies by under 1% on average, and δD's prefactor by up to twofold. Compounds' faces weren't tested so. A search can miss a lower form or route. ", "about": "As this defect travels it carries 1 Cu atom with it. A migration barrier is the highest saddle of the lowest route found on which the defect advances without end, over the lowest form that has the same atoms, which needn't lie on that route. How much it carries depends on its number too, so the activation energy adds its formation energy, with atoms taken from or given to the bulk. That is an effective energy at 300 °C, with the chemical potentials that the bulk's single defects set at the exact composition. δD is its number per area in equilibrium, with its vibrations' entropy, times its diffusion coefficient and an atom's volume, on a terrace with no steps or thermal expansion. Neither δD nor the activation energy is given where it forms for under 0.15 eV in this slab, since a face with so cheap a defect wouldn't stay in this form. Rates are from classical harmonic transition-state theory, with the forms in equilibrium with each other, and are poor for barriers under about 0.15 eV. All methods use r²SCAN's vibrations of all the free atoms, in which any mode under 0.6 THz counts as that, but for a saddle's unstable one. Diffusion is that of a walk on the listed hops. A hop with no prefactor of its own takes that of r²SCAN's limiting one, and a form with no vibrations of its own takes the entropy of r²SCAN's lowest. The walk's count of parallel paths can be threefold off. The temperatures stand for a working chip, an accelerated test and the hottest step in making its wiring, at zero pressure. The current's force isn't calculated here. Lengths are in Å, volumes in Å³, charges in e and moments in μB. Bader charges are rough, and are left out where the program found their basins unstable.", "search": {"about": "The potential tried the extra atom's hops, alone and in exchange with a neighbour. The defect could have at most two further misplaced atoms or empty sites, within about 5 Å, and no deeper than 1.6 Å. It sought no saddle over 7 eV. r²SCAN screened the likely hops by single points, and refined the lowest routes by climbing-image elastic bands.", "on the potential": {"forms": 7, "elastic bands": 248}, "in r²SCAN": {"single points": 28, "relaxations": 10, "elastic bands": 11}}, "supercell": [[9.5986, -8.4877, 0.0], [11.9983, 4.2438, 0.0], [0.0, 0.0, 23.0]], "top layers of the clean face, in r²SCAN": {"Al": {"mean Bader charge": 0.7}}, "forms, with energies over each method's lowest": [{"form": 1, "energy, eV": {"r²SCAN": 0.0, "PBEsol": 0.0, "RPBE": 0.0}, "in r²SCAN": {"parts": [{"part": "Cu adatom", "height over the top": -0.75, "straight beneath": "Al, 2.3 down", "neighbours": {"Al": "1 at 2.32, 2 at 2.37, 2 at 2.56", "Cu": "2 at 2.68, 2 at 2.73"}}], "other atoms far off any site, with that distance": [["Al", 0.82], ["Al", 0.82]], "structure": {"elements, in order": "Al28Cu14Al42Cu15", "positions": [[4.7993, 0.7704, 6.5], [14.3979, -5.0143, 6.5], [11.9983, -6.3658, 7.8515], [14.3979, -6.3658, 9.3923], [9.5986, 0.7704, 6.5], [19.1972, -5.0143, 6.5], [7.199, 2.1219, 7.8515], [9.5986, 2.1219, 9.3923], [11.9983, -3.4734, 6.5], [11.9983, -0.7704, 6.5], [9.5986, -2.1219, 7.8515], [11.9983, -2.1219, 9.3923], [14.3979, 0.7704, 6.5], [2.3997, -0.7704, 6.5], [11.9983, 2.1219, 7.8515], [2.3997, -2.1219, 9.3923], [16.7976, -3.4734, 6.5], [16.7976, -0.7704, 6.5], [14.3979, -2.1219, 7.8515], [16.7976, -2.1219, 9.3923], [7.199, -3.4734, 6.5], [7.199, -0.7704, 6.5], [4.7993, -2.1219, 7.8515], [7.199, -2.1219, 9.3923], [9.5986, -7.7173, 6.5], [9.5986, -5.0143, 6.5], [7.199, -6.3658, 7.8515], [9.5986, -6.3658, 9.3923], [3.5995, 0.0, 8.6219], [1.1998, 0.0, 8.6219], [8.3988, 0.0, 8.6219], [5.9991, 0.0, 8.6219], [10.7984, -4.2438, 8.6219], [8.3988, -4.2438, 8.6219], [13.1981, 0.0, 8.6219], [10.7984, 0.0, 8.6219], [15.5977, -4.2438, 8.6219], [13.1981, -4.2438, 8.6219], [5.9991, -4.2438, 8.6219], [15.5977, 0.0, 8.6219], [20.397, -4.2438, 8.6219], [17.9974, -4.2438, 8.6219], [2.4046, 0.7217, 10.7459], [11.9878, -4.9836, 10.722], [14.3778, -6.3635, 12.0936], [6.164, -1.378, 14.9852], [5.9383, 1.4421, 14.9475], [7.2026, 0.7179, 10.7169], [16.7808, -4.9755, 10.7079], [9.6204, 2.1042, 12.1048], [8.3983, -0.0003, 13.6196], [10.8585, -1.4422, 14.9477], [10.6331, 1.376, 14.9855], [9.6151, -3.5129, 10.708], [9.5945, -0.7188, 10.7166], [12.0174, -2.125, 12.0934], [10.7917, -4.2279, 13.6139], [13.2055, -5.6572, 14.9669], [13.1893, -2.8317, 14.9671], [12.003, 0.7421, 10.7383], [11.985, 3.5256, 10.7642], [2.3987, -2.1223, 11.8792], [13.1802, -0.0562, 13.6216], [15.7006, -1.5775, 14.9939], [4.1566, -3.1836, 15.3759], [14.4079, -3.5046, 10.7222], [14.3926, -0.7223, 10.7462], [16.7945, -2.1204, 12.104], [15.6034, -4.2607, 13.6141], [8.3479, 2.7988, 14.945], [18.0387, -2.9127, 14.9668], [4.8121, -3.5265, 10.7649], [4.794, -0.743, 10.7384], [7.1759, -2.1049, 12.1049], [6.0303, -4.2583, 13.5666], [8.356, -5.5756, 14.9669], [8.4495, -2.7999, 14.9452], [19.2096, -3.5109, 10.716], [7.1864, -4.9776, 10.7157], [9.6007, -6.3676, 12.1038], [20.3651, -4.2299, 13.5661], [12.6398, 3.183, 15.3749], [10.6939, -6.9111, 14.9934], [3.6155, 0.0551, 13.6221], [12.0381, 2.1104, 12.9281], [1.2201, -0.0253, 12.9083], [4.7579, -2.111, 12.9294], [5.9904, -0.0009, 12.8296], [7.1985, -6.3661, 12.8189], [8.3968, -4.2203, 12.7874], [9.6142, -2.115, 12.7848], [10.8056, 0.0001, 12.8289], [11.9757, -6.3633, 12.8411], [13.1976, -4.2443, 12.8191], [14.4194, -2.1254, 12.8414], [15.5763, 0.0246, 12.9099], [7.1823, 2.1142, 12.7847], [17.9984, -4.2679, 12.7876], [2.3989, -2.1232, 14.195]]}}}, {"form": 2, "energy, eV": {"r²SCAN": 0.07, "PBEsol": 0.04, "RPBE": 0.0}, "in r²SCAN": {"parts": [{"part": "Cu adatom", "height over the top": 0.78, "straight beneath": "no atom", "neighbours": {"Al": "2 at 2.45, 1 at 2.47, 1 at 2.62, 1 at 2.68"}}], "its vibrations' entropy over form 1's, in k": 0.5, "its share of these defects at 300 °C": 0.43}}, {"form": 3, "energy, eV": {"r²SCAN": 0.35, "PBEsol": 0.3, "RPBE": 0.31}, "in r²SCAN": {"parts": [{"part": "Cu on Al's site", "site's depth under the top": 0.0}, {"part": "Al adatom", "height over the top": 0.91, "straight beneath": "Al, 2.7 down", "neighbours": {"Cu": "1 at 2.55", "Al": "1 at 2.67, 2 at 2.83, 1 at 2.89, 1 at 3.00, 1 at 3.10"}}], "the parts' distances from each other, from an antisite's lattice site": [2.89], "other atoms far off any site, with that distance": [["Cu", 0.73]]}}, {"form": 4, "energy, eV": {"r²SCAN": 0.36, "PBEsol": 0.37, "RPBE": 0.26}, "in r²SCAN": {"parts": [{"part": "Cu on Al's site", "site's depth under the top": 0.0}, {"part": "Al adatom", "height over the top": 1.18, "straight beneath": "no atom", "neighbours": {"Cu": "1 at 2.40", "Al": "1 at 2.68, 1 at 2.70, 1 at 2.78, 1 at 2.81"}}], "the parts' distances from each other, from an antisite's lattice site": [3.27], "other atoms far off any site, with that distance": [["Al", 1.23], ["Cu", 0.92]]}}, {"form": 5, "energy, eV": {"r²SCAN": 0.37, "PBEsol": 0.32, "RPBE": 0.33}, "in r²SCAN": {"parts": [{"part": "Cu on Al's site", "site's depth under the top": 0.0}, {"part": "Al adatom", "height over the top": 0.93, "straight beneath": "Al, 2.7 down", "neighbours": {"Cu": "1 at 2.53", "Al": "1 at 2.68, 1 at 2.79, 1 at 2.87, 2 at 2.92, 1 at 3.24"}}], "the parts' distances from each other, from an antisite's lattice site": [2.88], "other atoms far off any site, with that distance": [["Cu", 0.71]]}}], "hops, with energies likewise": [{"hop": 1, "from form": 2, "to form": 2, "moves": ["Cu goes 1.46 Å"], "saddle, eV": {"r²SCAN": 0.12, "PBEsol": 0.07, "RPBE": 0.09}}, {"hop": 2, "from form": 4, "to form": 1, "moves": ["Al goes 2.49 Å, from off the sites to Al's site", "Cu goes 2.44 Å", "Al goes 2.02 Å, from off the sites to Al's site"], "saddle, eV": {"r²SCAN": 0.57, "PBEsol": 0.44, "RPBE": 0.46}}, {"hop": 3, "from form": 3, "to form": 1, "moves": ["Al goes 3.23 Å, from off the sites to Al's site", "Cu goes 0.95 Å, from Al's site to off the sites"], "saddle, eV": {"r²SCAN": 0.59, "PBEsol": 0.6, "RPBE": 0.49}, "r²SCAN Vineyard prefactor from form 1, THz": 2.5}, {"hop": 4, "from form": 2, "to form": 5, "moves": ["Al goes 2.76 Å, from Al's site to off the sites", "Cu goes 2.47 Å, from off the sites to Al's site"], "saddle, eV": {"r²SCAN": 0.67, "PBEsol": 0.58, "RPBE": 0.5}, "r²SCAN Vineyard prefactor from form 1, THz": 4.6}, {"hop": 5, "from form": 1, "to form": 2, "moves": ["Cu goes 2.3 Å"], "saddle, eV": {"r²SCAN": 0.67, "PBEsol": 0.62, "RPBE": 0.51}, "r²SCAN Vineyard prefactor from form 1, THz": 7.3}, {"hop": 6, "from form": 3, "to form": 2, "moves": ["Al goes 2.76 Å, from off the sites to Al's site", "Cu goes 2.48 Å, from Al's site to off the sites"], "saddle, eV": {"r²SCAN": 0.69, "PBEsol": 0.6, "RPBE": 0.49}, "r²SCAN Vineyard prefactor from form 1, THz": 2.7}, {"hop": 7, "from form": 2, "to form": 3, "moves": ["Cu goes 3.5 Å, from off the sites to Al's site", "Al goes 3.03 Å, from Al's site to off the sites"], "saddle, eV": {"r²SCAN": 0.74, "PBEsol": 0.68, "RPBE": 0.59}, "r²SCAN Vineyard prefactor from form 1, THz": 2.5}, {"hop": 8, "from form": 5, "to form": 2, "moves": ["Cu goes 3.61 Å, from Al's site to off the sites", "Al goes 3.02 Å, from off the sites to Al's site"], "saddle, eV": {"r²SCAN": 0.79, "PBEsol": 0.7, "RPBE": 0.64}, "r²SCAN Vineyard prefactor from form 1, THz": 7.5}], "directions": {"along [1-11]": {"the hops in one period of r²SCAN's route, each in some orientation and sense": [5, 1, 5], "limiting hop": {"r²SCAN": 5, "PBEsol": 6, "RPBE": 6}, "migration barrier, eV": {"r²SCAN": 0.67, "PBEsol": 0.6, "RPBE": 0.49, "spread": "0.18 eV, or 30% of their mean size"}, "activation energy, with its formation, eV": {"r²SCAN": 1.15, "PBEsol": 1.13, "RPBE": 0.78, "spread": "0.37 eV, or 36% of their mean size"}, "rates": {"r²SCAN unstable mode, i THz": 2.4, "r²SCAN Vineyard prefactor from form 1, in the fixed cell, THz": 7.3, "prefactor in a method with another limiting hop or lowest form, from r²SCAN's vibrations of those, as used, THz": {"PBEsol": 2.7, "RPBE": 1.6}, "log10 of the passages over one such saddle each way, per second, over the number of defects in the lowest form": {"100 °C": {"r²SCAN": 3.9, "PBEsol": 4.3, "RPBE": 5.6, "spread": 1.7}, "300 °C": {"r²SCAN": 7.0, "PBEsol": 7.1, "RPBE": 7.9, "spread": 0.9}, "400 °C": {"r²SCAN": 7.9, "PBEsol": 7.9, "RPBE": 8.5, "spread": 0.6}}}, "log10 of the defect's own diffusion coefficient at 300 °C, in cm²/s": {"r²SCAN": -8.1, "PBEsol": -7.7, "RPBE": -7.1}, "log10 of δD, in cm³/s": {"100 °C": {"r²SCAN": -26.1, "PBEsol": -26.1, "RPBE": -21.4, "spread": 4.7}, "300 °C": {"r²SCAN": -20.7, "PBEsol": -20.6, "RPBE": -17.6, "spread": 3.1}, "400 °C": {"r²SCAN": -19.2, "PBEsol": -19.1, "RPBE": -16.6, "spread": 2.6}}, "limiting saddle, in r²SCAN": {"moving atoms": [{"element": "Cu", "off the straight line": 0.24, "neighbours": {"Al": "1 at 2.31, 2 at 2.34, 1 at 2.90", "Cu": "1 at 2.69"}}], "structure": {"elements, in order": "Al28Cu14Al42Cu15", "positions": [[4.7993, 0.7704, 6.5], [14.3979, -5.0143, 6.5], [11.9983, -6.3658, 7.8515], [14.3979, -6.3658, 9.3923], [9.5986, 0.7704, 6.5], [19.1972, -5.0143, 6.5], [7.199, 2.1219, 7.8515], [9.5986, 2.1219, 9.3923], [11.9983, -3.4734, 6.5], [11.9983, -0.7704, 6.5], [9.5986, -2.1219, 7.8515], [11.9983, -2.1219, 9.3923], [14.3979, 0.7704, 6.5], [2.3997, -0.7704, 6.5], [11.9983, 2.1219, 7.8515], [2.3997, -2.1219, 9.3923], [16.7976, -3.4734, 6.5], [16.7976, -0.7704, 6.5], [14.3979, -2.1219, 7.8515], [16.7976, -2.1219, 9.3923], [7.199, -3.4734, 6.5], [7.199, -0.7704, 6.5], [4.7993, -2.1219, 7.8515], [7.199, -2.1219, 9.3923], [9.5986, -7.7173, 6.5], [9.5986, -5.0143, 6.5], [7.199, -6.3658, 7.8515], [9.5986, -6.3658, 9.3923], [3.5995, 0.0, 8.6219], [1.1998, 0.0, 8.6219], [8.3988, 0.0, 8.6219], [5.9991, 0.0, 8.6219], [10.7984, -4.2438, 8.6219], [8.3988, -4.2438, 8.6219], [13.1981, 0.0, 8.6219], [10.7984, 0.0, 8.6219], [15.5977, -4.2438, 8.6219], [13.1981, -4.2438, 8.6219], [5.9991, -4.2438, 8.6219], [15.5977, 0.0, 8.6219], [20.397, -4.2438, 8.6219], [17.9974, -4.2438, 8.6219], [2.4021, 0.7133, 10.7367], [11.9814, -4.9988, 10.7075], [14.3994, -6.3682, 12.0893], [6.1647, -1.309, 14.9816], [5.9954, 1.4681, 14.946], [7.2038, 0.735, 10.7048], [16.7948, -4.9691, 10.7134], [9.6256, 2.1303, 12.0982], [8.3919, 0.0045, 13.6212], [10.8468, -1.448, 14.9192], [10.8411, 1.3312, 14.9984], [9.5977, -3.5449, 10.7136], [9.574, -0.7482, 10.6859], [11.9411, -2.2546, 12.0338], [10.7755, -4.2336, 13.6304], [13.2597, -5.6471, 14.9474], [13.1678, -2.8144, 14.9141], [12.0043, 0.7574, 10.7138], [11.9953, 3.5179, 10.7601], [2.4026, -2.1045, 12.1217], [13.0891, -0.2093, 13.1957], [15.5787, -1.4657, 14.9643], [4.0739, -2.8888, 15.2024], [14.4072, -3.5348, 10.699], [14.3937, -0.734, 10.7142], [16.8024, -2.1144, 12.0971], [15.608, -4.2699, 13.6113], [8.485, 2.7767, 14.9355], [17.963, -2.8449, 14.9582], [4.7919, -3.5184, 10.7502], [4.7867, -0.7384, 10.722], [7.181, -2.1109, 12.089], [6.0044, -4.2478, 13.5919], [8.3466, -5.5775, 14.9708], [8.415, -2.7903, 14.9385], [19.2167, -3.5097, 10.722], [7.1679, -4.9768, 10.7158], [9.5885, -6.3411, 12.0971], [20.3686, -4.2175, 13.5693], [12.8162, 3.3743, 15.3], [10.7528, -6.8066, 15.0098], [3.6065, 0.0225, 13.5644], [12.0349, 2.1167, 12.9238], [1.1969, 0.0226, 12.8759], [4.801, -2.1029, 12.8555], [6.0028, 0.0143, 12.8039], [7.1895, -6.3555, 12.8276], [8.3714, -4.2237, 12.7945], [9.5791, -2.1243, 12.781], [10.729, -0.0017, 12.7631], [11.9851, -6.3621, 12.8258], [13.202, -4.2749, 12.8021], [14.4321, -2.1846, 12.7688], [15.5632, 0.0265, 12.9077], [7.2146, 2.1231, 12.7956], [18.0009, -4.2486, 12.8109], [1.7606, -2.9305, 14.8299]]}}}, "across [1-11]": {"the hops in one period of r²SCAN's route, each in some orientation and sense": [7, 6], "limiting hop": {"r²SCAN": 7, "PBEsol": 7, "RPBE": 7}, "migration barrier, eV": {"r²SCAN": 0.74, "PBEsol": 0.68, "RPBE": 0.59, "spread": "0.16 eV, or 24% of their mean size"}, "form 1 isn't on this route, whose barrier from its own lowest form is, in eV": {"r²SCAN": 0.67, "PBEsol": 0.64, "RPBE": 0.59}, "activation energy, with its formation, eV": {"r²SCAN": 1.22, "PBEsol": 1.21, "RPBE": 0.87, "spread": "0.35 eV, or 32% of their mean size"}, "rates": {"r²SCAN unstable mode, i THz": 1.3, "r²SCAN Vineyard prefactor from form 1, in the fixed cell, THz": 2.5, "prefactor in a method with another limiting hop or lowest form, from r²SCAN's vibrations of those, as used, THz": {"RPBE": 1.5}, "log10 of the passages over one such saddle each way, per second, over the number of defects in the lowest form": {"100 °C": {"r²SCAN": 2.4, "PBEsol": 3.2, "RPBE": 4.3, "spread": 1.9}, "300 °C": {"r²SCAN": 5.9, "PBEsol": 6.4, "RPBE": 7.0, "spread": 1.1}, "400 °C": {"r²SCAN": 6.8, "PBEsol": 7.3, "RPBE": 7.8, "spread": 1.0}}}, "log10 of the defect's own diffusion coefficient at 300 °C, in cm²/s": {"r²SCAN": -8.5, "PBEsol": -8.0, "RPBE": -7.6}, "log10 of δD, in cm³/s": {"100 °C": {"r²SCAN": -27.0, "PBEsol": -26.7, "RPBE": -22.3, "spread": 4.7}, "300 °C": {"r²SCAN": -21.2, "PBEsol": -20.9, "RPBE": -18.1, "spread": 3.1}, "400 °C": {"r²SCAN": -19.6, "PBEsol": -19.4, "RPBE": -17.0, "spread": 2.6}}, "limiting saddle, in r²SCAN": {"moving atoms": [{"element": "Cu", "off the straight line": 0.65, "neighbours": {"Al": "1 at 2.37, 1 at 2.44, 1 at 2.49, 1 at 2.67", "Cu": "1 at 2.46, 1 at 2.57"}, "Bader charge": -1.08}, {"element": "Al", "off the straight line": 0.13, "neighbours": {"Cu": "1 at 2.37, 1 at 3.13", "Al": "2 at 2.64, 1 at 2.67"}, "Bader charge": 0.27}], "structure": {"elements, in order": "Al28Cu14Al42Cu15", "positions": [[4.7993, 0.7704, 6.5], [14.3979, -5.0143, 6.5], [11.9983, -6.3658, 7.8515], [14.3979, -6.3658, 9.3923], [9.5986, 0.7704, 6.5], [19.1972, -5.0143, 6.5], [7.199, 2.1219, 7.8515], [9.5986, 2.1219, 9.3923], [11.9983, -3.4734, 6.5], [11.9983, -0.7704, 6.5], [9.5986, -2.1219, 7.8515], [11.9983, -2.1219, 9.3923], [14.3979, 0.7704, 6.5], [2.3997, -0.7704, 6.5], [11.9983, 2.1219, 7.8515], [2.3997, -2.1219, 9.3923], [16.7976, -3.4734, 6.5], [16.7976, -0.7704, 6.5], [14.3979, -2.1219, 7.8515], [16.7976, -2.1219, 9.3923], [7.199, -3.4734, 6.5], [7.199, -0.7704, 6.5], [4.7993, -2.1219, 7.8515], [7.199, -2.1219, 9.3923], [9.5986, -7.7173, 6.5], [9.5986, -5.0143, 6.5], [7.199, -6.3658, 7.8515], [9.5986, -6.3658, 9.3923], [3.5995, 0.0, 8.6219], [1.1998, 0.0, 8.6219], [8.3988, 0.0, 8.6219], [5.9991, 0.0, 8.6219], [10.7984, -4.2438, 8.6219], [8.3988, -4.2438, 8.6219], [13.1981, 0.0, 8.6219], [10.7984, 0.0, 8.6219], [15.5977, -4.2438, 8.6219], [13.1981, -4.2438, 8.6219], [5.9991, -4.2438, 8.6219], [15.5977, 0.0, 8.6219], [20.397, -4.2438, 8.6219], [17.9974, -4.2438, 8.6219], [2.4104, 0.7207, 10.7119], [11.9907, -4.9738, 10.7098], [14.4024, -6.3804, 12.0732], [3.5898, -0.0017, 13.6271], [6.0847, -1.385, 14.9505], [5.8719, 1.4478, 14.9665], [7.2083, 0.736, 10.7331], [16.7913, -4.9758, 10.7499], [9.6036, 2.1174, 12.1048], [8.3927, -0.1102, 13.4129], [10.8486, -1.5141, 14.9239], [11.0301, 1.2832, 15.058], [9.6107, -3.518, 10.7007], [9.5998, -0.7238, 10.7158], [12.0219, -2.1323, 12.0799], [10.8068, -4.2561, 13.6062], [13.1752, -5.6538, 14.9606], [13.1996, -2.8588, 14.9521], [12.0121, 0.7375, 10.7316], [11.9868, 3.5087, 10.7206], [2.3866, -2.1089, 12.1026], [13.2124, -0.0088, 13.5994], [15.5593, -1.3465, 14.9872], [3.5901, -2.7876, 14.9617], [14.4113, -3.5035, 10.7119], [14.3821, -0.7257, 10.7172], [16.8049, -2.0898, 12.0736], [15.559, -4.2202, 13.4677], [8.4537, 1.3014, 15.6481], [17.9689, -2.6614, 14.9324], [4.8082, -3.5334, 10.7218], [4.7878, -0.7431, 10.7127], [7.1815, -2.1617, 12.0864], [5.9978, -4.2461, 13.6244], [8.4312, -5.6434, 14.9348], [8.3838, -2.7983, 14.923], [19.2043, -3.5189, 10.7183], [7.1894, -4.978, 10.7021], [9.6051, -6.3543, 12.0829], [20.4109, -4.1974, 13.5499], [13.2755, 2.8916, 14.9818], [10.7544, -7.0457, 14.9427], [11.9757, 2.14, 12.8758], [1.2016, 0.0076, 12.8026], [4.7971, -2.127, 12.8206], [5.9642, 0.0013, 12.8033], [7.1987, -6.35, 12.7831], [8.403, -4.2484, 12.7972], [9.6285, -2.1522, 12.7777], [10.8314, -0.0145, 12.8133], [12.0027, -6.3707, 12.8019], [13.1973, -4.2572, 12.7915], [14.4058, -2.1113, 12.8244], [15.5857, 0.0227, 12.8078], [7.2261, 2.1033, 12.8812], [18.0233, -4.2375, 12.8534], [7.6411, 3.4465, 15.0376]]}}}}, "for reference, copper's adatom on (111), calculated alike": {"migration barrier, eV": {"r²SCAN": 0.05, "PBEsol": 0.05, "RPBE": 0.05}, "activation energy, with its formation, eV": {"r²SCAN": 0.94, "PBEsol": 0.99, "RPBE": 0.75}}, "run_times": ["r²SCAN relaxation of the crystal, and its stresses in each functional, in the DFT code (6 atoms): 61 s on 16 vCPUs (AMD EPYC).", "r²SCAN relaxation of the clean face in the DFT code (14 atoms): 12 s on 16 vCPUs (AMD EPYC).", "r²SCAN relaxation, 9 runs (98 to 99 atoms): 8 to 35 s each on one H100.", "r²SCAN single point, with a search for lower electronic states, in the DFT code (98 atoms): 23 s on one H100.", "PBEsol single point, with a search for lower electronic states, in the DFT code (98 atoms): 18 s on one H100.", "RPBE single point, with a search for lower electronic states, in the DFT code (98 atoms): 18 s on one H100.", "r²SCAN vibrations in the DFT code (98 atoms): 31 s on one H100.", "search for forms and paths on a learned potential (99 atoms): 1,683 s on 16 vCPUs (AMD EPYC).", "r²SCAN single points on proposed structures in the DFT code, 5 runs (99 atoms): 13 to 18 s each on one H100.", "r²SCAN climbing-image elastic band in the DFT code, 11 runs (99 atoms): 27 to 41 s each on one H100.", "r²SCAN relaxation, 2 runs (99 atoms): 31 to 63 s each on 16 vCPUs (AMD EPYC).", "r²SCAN single point, with a search for lower electronic states, in the DFT code, 13 runs (99 atoms): 450 to 1,209 s each on 16 vCPUs (AMD EPYC, Intel Xeon).", "PBEsol single point, with a search for lower electronic states, in the DFT code, 13 runs (99 atoms): 154 to 850 s each on 16 vCPUs (Intel Xeon).", "RPBE single point, with a search for lower electronic states, in the DFT code, 13 runs (99 atoms): 119 to 1,046 s each on 16 vCPUs (AMD EPYC, Intel Xeon).", "r²SCAN vibrations, for some of the atoms, in the DFT code, 14 runs (99 atoms): 1,734 to 6,829 s each on 16 vCPUs (AMD EPYC, Intel Xeon, Intel Xeon 6975P-C)."]}